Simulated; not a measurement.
{"material": "amorphous SiO₂/largely crystalline HfO₂ with an oxide layer of 75% Ge and 25% Dy", "family": "dipole layers between amorphous silica and largely crystalline hafnia", "design": {"dopant": "Dy", "codopant": "Ge", "share": 75}, "added_cations_1e14_per_cm2": {"Dy": 1.81, "Ge": 5.44}, "method": "Learned potentials made this structure. NEP89 quenched the two films, and PET-MAD relaxed them, and then, with every mass set to 25 u, melted the middle of the stack at 5000 K, held it at 3200 K for 4.5 ps, cooled it to 1400 K in 9 ps and then to 100 K, and relaxed it. r²SCAN in our DFT code at 500 eV (PAW, Γ point, dipole correction) then relaxed it for up to 12 steps, towards 0.12 eV/Å. Atoms tagged 0 stayed where the potentials put them, and those tagged 2 moved as one body. The undoped stacks' and crystalline oxides' values were calculated beforehand in our DFT code, with the same PAW files. A threshold shift is the vacuum step of a blank, which is the same stack with a layer of HfO₂, less this stack's. The learned potential is poor for open 4f shells, so it melted Y in place of Dy, and only the DFT relaxation tells the two apart. There Dy is trivalent, with its 4f electrons held in the core, so their levels are left out of the gap.", "check_against_measurements": "This method missed its check: for six elements, differences between mean shifts were 0.32 V off, where 0.25 was allowed and predicting no change gives 0.44. That supports a large change's direction, and not its size. The other quantities are unchecked. Measured with Dy alone, in other stacks: about −0.25 V from a 1 nm cap, of which an unknown share reached the interface (Van Elshocht et al., Journal of Vacuum Science and Technology B 27, 209, 2009). No measured shift was compared for Ge.", "limits": "There is no silicon channel, gate metal or fixed charge, and the layer was put at the interface by hand. The potentials have no explicit long-range electrostatics. PET-MAD's energies favour large dipoles more than r²SCAN's do, so it probably exaggerates differences between layers. The slab's free faces can set its gap. The melt's height is fixed by an assumed volume for each oxide, which the added thickness mostly repeats.", "note": "This is one small glass. Its step scatters from glass to glass by 0.6 to 1.2 V, depending on the layer, so only the mean of many is a prediction. A state's shares are as our DFT code divides it among the atoms, and another division would give other shares.", "caution": "Some of these results are doubtful; see the notes after them.", "zero_of_the_shifts": "The blank only adds HfO₂ to HfO₂, which should shift nothing, yet its vacuum step lies 0.26 ± 0.05 V from that of the stack with no layer, for an unknown cause. So the zero of these shifts is unsure by about that much, and those from the blank were mostly more negative than the measured ones. This layer's mean shift is negative from the blank and positive from the stack with no layer, so the calculation doesn't show which way it moves a threshold.", "threshold_shift_of_all_cells_V": {"mean": -0.14, "standard_error": 0.072, "cells": 127, "mean_from_the_stack_with_no_layer": 0.128}, "r2SCAN": {"vacuum_step_hafnia_less_silica_eV": -0.903, "slab_gap_eV": 3.673, "highest_filled_state_shares": {"O": 0.95, "Si": 0.0, "Hf": 0.05, "Dy": 0.0, "Ge": 0.0}, "lowest_empty_state_shares": {"O": 0.57, "Si": 0.01, "Hf": 0.17, "Dy": 0.01, "Ge": 0.24}, "threshold_shift_V": -0.124, "largest_force_left_eV_per_angstrom": 0.108, "dopants": {"Dy": {"effective_coordination_number": 4.51, "oxygen_bond_angstrom": 2.263, "share_of_its_oxygens_on_Si": 0.3, "share_of_its_oxygens_on_Hf": 0.6}, "Ge": {"effective_coordination_number": 3.94, "oxygen_bond_angstrom": 1.767, "share_of_its_oxygens_on_Si": 0.32, "share_of_its_oxygens_on_Hf": 0.59}}, "Si_O_Si_bridges": 41, "oxygens_on_one_Si": 14, "O_O_bonds": 0}, "structure_from_the_learned_potentials": {"cell_angstrom": [10.5, 10.5, 29.0], "elements": "O Si O Si O O O O O O Si O Si O O O O Si O Si O O O Si O O Si O O O O Si Si Si O O Si O Si O O O O O O O Si Si Si O Si O Si Si O Si O O O O Si O Si Si O O O O O O Si O O Hf O O O O O O O Hf O O Hf O O Hf Hf Hf Hf O O O O O Hf O O O O O Hf O Hf Hf Hf O Hf O Hf Hf O O O Hf O Hf Hf O O O O Hf O O O O O O Hf O O Hf O O Hf O O Hf Hf O O O O Dy Ge O O O O Ge Ge O Dy O O O O Ge O O O Ge O Ge O", "tags": "10001100010110110101101110011001111100011100111000100111100001000000010011211212221112221112221121211221212112211211211221221222211222112112221111111111111111111111111", "positions_angstrom": [[2.945, 5.045, 11.419], [8.499, 0.38, 6.374], [6.005, 5.307, 7.967], [9.253, 5.872, 6.909], [6.964, 2.147, 12.053], [6.717, 3.899, 10.126], [2.183, 1.842, 8.155], [8.112, 10.235, 7.818], [0.698, 2.908, 6.235], [6.221, 8.998, 9.2], [9.8, 2.844, 7.082], [9.82, 6.238, 10.624], [1.014, 1.826, 9.273], [5.594, 0.103, 7.348], [3.428, 3.493, 13.948], [9.004, 0.698, 11.272], [1.512, 9.627, 7.824], [6.405, 8.527, 10.729], [10.091, 1.973, 8.418], [8.998, 7.36, 9.752], [4.189, 4.045, 9.375], [7.318, 10.379, 5.362], [6.804, 1.017, 9.684], [3.12, 3.71, 10.532], [6.858, 9.82, 11.636], [7.854, 5.862, 6.077], [1.434, 7.113, 6.06], [0.003, 9.221, 12.28], [2.718, 8.317, 9.805], [1.994, 0.681, 5.795], [9.397, 4.352, 7.448], [3.012, 9.446, 13.928], [10.14, 10.041, 10.916], [9.755, 5.301, 11.92], [9.632, 6.22, 13.308], [4.923, 8.125, 11.214], [5.011, 2.874, 6.159], [5.503, 6.865, 5.859], [4.252, 7.87, 5.867], [7.553, 7.375, 10.568], [3.554, 0.029, 10.959], [0.778, 0.475, 10.178], [9.069, 6.907, 8.173], [4.816, 9.271, 5.151], [9.174, 0.912, 14.429], [1.796, 6.69, 14.067], [7.03, 3.763, 11.718], [2.5, 8.381, 8.215], [2.096, 2.129, 6.551], [8.59, 2.023, 6.352], [3.5, 8.914, 11.087], [5.71, 4.23, 5.578], [5.738, 3.947, 8.843], [8.325, 10.24, 15.044], [8.631, 4.104, 11.923], [7.372, 0.808, 11.199], [6.798, 10.164, 14.416], [1.685, 7.072, 7.68], [0.053, 6.23, 5.941], [9.991, 10.393, 6.068], [1.025, 9.971, 6.294], [3.841, 2.564, 11.462], [6.66, 10.376, 8.53], [6.28, 5.552, 6.366], [3.852, 8.416, 7.334], [5.303, 1.534, 5.277], [3.381, 3.003, 6.125], [5.571, 2.79, 7.704], [1.128, 8.597, 5.465], [1.624, 3.087, 10.133], [5.718, 0.02, 5.725], [2.946, 6.941, 5.374], [2.982, 5.755, 17.941], [8.356, 7.585, 16.83], [6.404, 9.181, 22.029], [7.445, 6.092, 15.517], [1.281, 7.919, 19.689], [6.401, 3.934, 22.03], [3.698, 8.597, 17.515], [8.154, 3.608, 23.841], [8.153, 8.859, 23.842], [4.652, 5.048, 22.324], [6.321, 8.385, 16.436], [5.226, 2.723, 19.627], [9.831, 4.993, 19.416], [9.902, 9.182, 22.026], [1.16, 1.166, 23.789], [8.152, 10.297, 22.316], [7.485, 4.287, 16.737], [3.924, 3.892, 18.592], [0.21, 8.104, 13.928], [9.906, 1.207, 21.835], [4.654, 1.166, 23.788], [2.9, 3.935, 22.031], [4.732, 7.581, 19.748], [9.618, 8.864, 9.895], [4.654, 10.296, 22.317], [4.029, 3.182, 16.745], [1.151, 3.606, 23.849], [8.974, 8.716, 14.87], [4.454, 5.157, 20.194], [6.403, 6.458, 21.839], [2.902, 7.712, 23.42], [8.045, 5.234, 20.231], [2.902, 2.459, 23.416], [2.228, 4.94, 13.25], [9.903, 2.461, 23.417], [1.675, 9.197, 14.826], [0.864, 1.808, 19.679], [1.148, 8.859, 23.843], [1.153, 5.046, 22.323], [10.281, 9.252, 19.61], [6.25, 4.836, 12.655], [2.905, 1.212, 21.828], [8.487, 10.297, 20.073], [2.776, 6.729, 19.752], [4.648, 3.606, 23.844], [6.254, 6.11, 19.646], [5.365, 8.939, 18.428], [9.906, 3.931, 22.03], [8.146, 1.169, 23.786], [1.199, 5.232, 20.152], [1.159, 6.418, 23.792], [1.151, 10.298, 22.315], [7.046, 7.629, 18.586], [2.907, 6.462, 21.836], [2.901, 9.186, 22.034], [9.902, 6.458, 21.839], [8.155, 6.418, 23.794], [9.855, 3.07, 19.299], [8.416, 0.87, 18.223], [6.401, 1.208, 21.83], [4.654, 8.856, 23.842], [6.404, 7.71, 23.421], [4.168, 8.675, 14.787], [1.248, 10.452, 20.304], [9.903, 7.714, 23.418], [2.369, 2.731, 18.959], [4.678, 10.258, 20.167], [6.401, 2.461, 23.414], [8.155, 5.048, 22.321], [4.653, 6.415, 23.798], [3.59, 0.426, 13.662], [6.404, 0.371, 18.526], [10.426, 0.564, 18.367], [10.184, 2.507, 13.497], [6.224, 5.729, 14.234], [10.276, 6.792, 15.77], [8.258, 10.196, 16.672], [7.833, 2.555, 17.496], [9.686, 8.268, 18.041], [3.003, 1.227, 12.183], [4.422, 3.9, 15.27], [6.267, 7.407, 13.599], [2.911, 7.176, 16.169], [1.381, 1.588, 12.658], [8.899, 3.952, 15.104], [6.18, 3.926, 15.091], [4.457, 5.75, 14.986], [5.682, 1.153, 19.949], [0.897, 4.195, 14.739], [5.992, 4.926, 18.009], [0.533, 4.394, 12.229], [10.016, 5.269, 14.963], [8.904, 5.53, 17.659], [5.943, 8.681, 14.758], [2.745, 8.665, 12.512]]}, "structure_after_r2SCAN": {"cell_angstrom": [10.5, 10.5, 29.0], "elements": "O Si O Si O O O O O O Si O Si O O O O Si O Si O O O Si O O Si O O O O Si Si Si O O Si O Si O O O O O O O Si Si Si O Si O Si Si O Si O O O O Si O Si Si O O O O O O Si O O Hf O O O O O O O Hf O O Hf O O Hf Hf Hf Hf O O O O O Hf O O O O O Hf O Hf Hf Hf O Hf O Hf Hf O O O Hf O Hf Hf O O O O Hf O O O O O O Hf O O Hf O O Hf O O Hf Hf O O O O Dy Ge O O O O Ge Ge O Dy O O O O Ge O O O Ge O Ge O", "tags": "10001100010110110101101110011001111100011100111000100111100001000000010011211212221112221112221121211221212112211211211221221222211222112112221111111111111111111111111", "positions_angstrom": [[2.984, 4.95, 11.427], [8.499, 0.38, 6.374], [6.005, 5.307, 7.967], [9.253, 5.872, 6.909], [7.014, 2.065, 12.053], [6.742, 3.831, 10.092], [2.183, 1.842, 8.155], [8.112, 10.235, 7.818], [0.698, 2.908, 6.235], [6.239, 8.979, 9.179], [9.8, 2.844, 7.082], [9.855, 6.168, 10.587], [1.013, 1.792, 9.271], [5.594, 0.103, 7.348], [3.465, 3.277, 13.871], [9.05, 0.63, 11.284], [1.512, 9.627, 7.824], [6.428, 8.466, 10.694], [10.091, 1.973, 8.418], [9.029, 7.315, 9.754], [4.194, 4.032, 9.37], [7.318, 10.379, 5.362], [6.826, 0.986, 9.699], [3.14, 3.63, 10.52], [6.898, 9.743, 11.612], [7.854, 5.862, 6.077], [1.434, 7.113, 6.06], [0.067, 9.127, 12.256], [2.722, 8.276, 9.8], [1.994, 0.681, 5.795], [9.397, 4.352, 7.448], [3.044, 9.318, 13.938], [10.19, 9.974, 10.918], [9.808, 5.191, 11.859], [9.659, 6.082, 13.252], [4.956, 8.037, 11.179], [5.011, 2.874, 6.159], [5.503, 6.865, 5.859], [4.252, 7.87, 5.867], [7.576, 7.319, 10.536], [3.609, -0.065, 10.98], [0.791, 0.426, 10.15], [9.069, 6.907, 8.173], [4.816, 9.271, 5.151], [9.189, 0.722, 14.29], [1.842, 6.541, 14.035], [7.08, 3.666, 11.672], [2.5, 8.381, 8.215], [2.096, 2.129, 6.551], [8.59, 2.023, 6.352], [3.532, 8.826, 11.087], [5.71, 4.23, 5.578], [5.738, 3.947, 8.843], [8.362, 10.062, 14.961], [8.685, 3.996, 11.827], [7.416, 0.732, 11.196], [6.813, 9.987, 14.382], [1.685, 7.072, 7.68], [0.053, 6.23, 5.941], [9.991, 10.393, 6.068], [1.025, 9.971, 6.294], [3.875, 2.454, 11.395], [6.66, 10.376, 8.53], [6.28, 5.552, 6.366], [3.852, 8.416, 7.334], [5.303, 1.534, 5.277], [3.381, 3.003, 6.125], [5.571, 2.79, 7.704], [1.128, 8.597, 5.465], [1.631, 3.038, 10.138], [5.718, 0.02, 5.725], [2.946, 6.941, 5.374], [3.09, 5.422, 17.847], [8.416, 7.33, 16.761], [6.525, 8.795, 21.93], [7.499, 5.87, 15.46], [1.325, 7.508, 19.571], [6.523, 3.548, 21.931], [3.784, 8.283, 17.494], [8.276, 3.222, 23.742], [8.275, 8.474, 23.743], [4.773, 4.663, 22.225], [6.401, 8.177, 16.398], [5.328, 2.365, 19.518], [9.944, 4.618, 19.318], [10.024, 8.796, 21.927], [1.282, 0.78, 23.69], [8.274, 9.911, 22.217], [7.571, 4.008, 16.644], [4.033, 3.542, 18.496], [0.259, 7.966, 13.892], [10.027, 0.822, 21.736], [4.776, 0.78, 23.689], [3.021, 3.549, 21.932], [4.84, 7.223, 19.673], [9.644, 8.815, 9.895], [4.775, 9.91, 22.218], [4.142, 2.851, 16.639], [1.272, 3.22, 23.75], [9.002, 8.535, 14.786], [4.563, 4.796, 20.093], [6.524, 6.072, 21.74], [3.024, 7.326, 23.321], [8.158, 4.853, 20.127], [3.024, 2.073, 23.317], [2.278, 4.786, 13.248], [10.024, 2.076, 23.318], [1.694, 9.058, 14.807], [1.007, 1.446, 19.606], [1.27, 8.473, 23.744], [1.274, 4.661, 22.224], [10.388, 8.922, 19.506], [6.303, 4.722, 12.608], [3.027, 0.826, 21.73], [8.604, 9.948, 20.003], [2.874, 6.377, 19.665], [4.77, 3.22, 23.745], [6.363, 5.763, 19.563], [5.459, 8.618, 18.386], [10.027, 3.545, 21.931], [8.267, 0.783, 23.687], [1.326, 4.84, 20.047], [1.28, 6.033, 23.694], [1.273, 9.912, 22.216], [7.153, 7.293, 18.518], [3.029, 6.076, 21.737], [3.023, 8.801, 21.935], [10.024, 6.072, 21.74], [8.276, 6.032, 23.695], [9.97, 2.691, 19.199], [8.548, 0.631, 18.182], [6.522, 0.823, 21.731], [4.775, 8.47, 23.743], [6.525, 7.324, 23.322], [4.19, 8.517, 14.789], [1.384, 10.076, 20.199], [10.024, 7.328, 23.319], [2.498, 2.35, 18.838], [4.79, 9.916, 20.077], [6.522, 2.075, 23.315], [8.276, 4.662, 22.222], [4.774, 6.03, 23.699], [3.632, 0.297, 13.669], [6.554, 0.046, 18.47], [10.544, 0.24, 18.296], [10.165, 2.353, 13.388], [6.252, 5.546, 14.208], [10.303, 6.595, 15.704], [8.352, 10.066, 16.578], [7.935, 2.306, 17.424], [9.768, 8.076, 17.877], [3.061, 1.138, 12.201], [4.492, 3.626, 15.184], [6.252, 7.225, 13.595], [2.971, 6.904, 16.138], [1.426, 1.476, 12.632], [8.94, 3.754, 14.957], [6.238, 3.711, 14.995], [4.479, 5.5, 14.952], [5.816, 0.811, 19.883], [0.939, 4.022, 14.684], [6.08, 4.608, 17.908], [0.582, 4.293, 12.184], [10.05, 5.09, 14.872], [9.023, 5.21, 17.571], [5.963, 8.511, 14.743], [2.79, 8.547, 12.51]]}, "notes_on_the_results": {"known_limit": "Where our DFT code holds a lanthanide's 4f shell in the core, it uses pslibrary's PAW files with an added f projector. That projector was set by agreement with VASP, so a repeat in VASP isn't wholly independent. "}, "run_times": ["melt and quench of 2 cells with the learned potential PET-MAD, 64 runs (167 atoms): 2,056 to 4,812 s each on 4 vCPUs (AMD EPYC, Intel Xeon).", "r²SCAN relaxation in our DFT code, 127 runs (167 atoms): 103 to 2,742 s each on 16 vCPUs (AMD EPYC, Intel Xeon).", "HSE06 single point in our DFT code, 4 runs (167 atoms): 572 to 2,752 s each on 16 vCPUs (AMD EPYC, Intel Xeon)."]}